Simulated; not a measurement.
{"material": "amorphous Sn₅₇In₃₅Zn₈ oxide", "nominal_atomic_percent": {"In": 12.75, "O": 63.57, "Sn": 20.77, "Zn": 2.91}, "how_its_cells_were_made": "The learned potential PET-MAD-S 1.6 cooled 6 melts of about 99 atoms (starting temperature 3400 to 3900 K) at 76 to 86 K/ps, with its pressure corrected to DFT's, to 45% of their starting temperature, and then to 300 K in a few ps. VASP, in r²SCAN+rVV10 without spin, then relaxed each glass's atoms and volume at 0 K. Springs kept the hot anions from pairing. So fast a quench leaves more disorder than a real glass has, and the composition may really crystallise or unmix.", "cell": "Number 2 of 6. One cell's values scatter about the glass's.", "atoms_in_the_cell": {"In": 12, "O": 61, "Sn": 20, "Zn": 3}, "structure": {"method": "A learned potential's quench, last relaxed in r²SCAN+rVV10 by our DFT code.", "cubic_cell_side_angstrom": 10.815, "positions_angstrom": {"In": [[10.34, 2.29, 0.54], [7.38, 4.24, 10.1], [5.59, 8.97, 2.35], [2.56, 0.1, 0.82], [2.69, 2.2, 9.27], [5.07, 1.21, 7.56], [6.86, 3.6, 6.46], [5.52, 6.87, 8.24], [8.53, 10.31, 0.76], [2.56, 1.5, 5.45], [10.07, 3.64, 8.17], [4.01, 7.4, 4.92]], "O": [[6.61, 5.25, 1.75], [5.89, 10.19, 4.18], [6.09, 5.9, 9.97], [4.45, 8.61, 9.04], [8.11, 8.09, 5.19], [1.89, 10.3, 2.74], [4.64, 10.49, 1.2], [8.61, 2.34, 7.02], [7.69, 8.93, 2.02], [3.17, 6.17, 10.76], [10.32, 0.22, 0.06], [9.54, 8.73, 9.98], [10.08, 7.4, 7.2], [1.46, 8.82, 8.27], [8.5, 10.76, 5.24], [1.8, 0.38, 9.6], [6.52, 2.62, 8.4], [0.67, 3.29, 9.84], [5.89, 1.83, 5.79], [6.55, 1.49, 2.11], [9.79, 0.21, 8.06], [8.88, 2.66, 9.78], [1.31, 5.08, 6.58], [3.36, 2.04, 0.62], [1.89, 3.32, 4.25], [1.79, 8.89, 0.42], [3.35, 2.63, 7.01], [2.32, 8.21, 5.89], [9.27, 3.61, 1.78], [2.53, 7.25, 3.17], [8.59, 5.12, 8.37], [9.21, 0.83, 2.28], [0.31, 5.42, 3.77], [9.4, 4.7, 6.0], [5.66, 3.43, 0.14], [10.34, 7.45, 1.89], [10.5, 9.35, 3.51], [5.24, 8.41, 6.42], [7.59, 7.45, 7.97], [3.75, 4.48, 2.22], [6.9, 5.58, 5.63], [0.43, 2.56, 6.77], [1.04, 5.02, 1.35], [6.89, 3.41, 4.07], [3.57, 5.37, 4.99], [5.68, 7.25, 3.73], [3.77, 1.53, 3.73], [4.43, 0.98, 9.44], [8.59, 6.17, 3.35], [7.16, 0.49, 10.39], [0.8, 0.39, 5.18], [1.05, 1.81, 1.92], [5.29, 4.89, 7.36], [4.86, 7.55, 1.12], [8.99, 5.71, 0.08], [9.94, 2.28, 4.36], [0.45, 6.21, 9.13], [3.21, 6.63, 7.71], [6.77, 10.62, 7.6], [2.96, 4.21, 9.0], [3.54, 0.03, 6.67]], "Sn": [[0.17, 3.91, 5.16], [8.94, 8.16, 3.34], [2.29, 5.23, 3.32], [6.67, 5.45, 3.65], [7.95, 1.17, 8.64], [3.39, 9.07, 7.45], [1.22, 8.46, 2.33], [9.9, 1.04, 6.13], [9.93, 5.46, 1.9], [9.22, 6.9, 9.28], [8.5, 6.45, 6.42], [4.91, 5.49, 0.76], [6.93, 9.64, 5.86], [5.4, 1.44, 0.36], [1.22, 7.0, 7.28], [3.36, 4.67, 7.0], [0.23, 9.98, 9.35], [5.72, 1.44, 3.88], [0.14, 0.59, 3.26], [1.65, 5.07, 10.25]], "Zn": [[2.86, 2.64, 2.39], [8.31, 2.47, 3.02], [3.53, 8.12, 10.66]]}}, "density": {"method": "The volume that VASP's r²SCAN+rVV10 gave after the learned potential's quench.", "known_error": "It was 4% from the measured density (root mean square) in 45 oxide glasses and dense films.", "g_per_cm3": 6.46}, "thermal_conductivity": {"method": "Calculated by the harmonic theory of Allen and Feldman, in r²SCAN+rVV10 without spin, by our plane-wave PAW DFT code. That relaxed the cell's atoms again at its volume, to 0.003 eV/Å, and found its force constants by perturbation theory, at 500 eV and Γ. They were interpolated to 4×4×4 wavevectors, with the long-ranged forces of the Born charges. A mode's diffusivity sums its couplings to the others by the heat flux, and we gave that sum's delta function a Gaussian's standard deviation of 1.1 meV, which is four spacings of the lower half of the modes. The modes have Bose–Einstein statistics, and the structure is frozen at every temperature. Anharmonicity, the long free paths of sound waves, any electrons' heat and a film's interfaces are left out.", "known_error": "It usually reads low, and it failed its check on films. For about 55 bulk oxide glasses at room temperature, it gave a median 0.8 of the measured value, and 0.65 to 1.1 for eight in ten. About a quarter of those were measured as diffusivities, which we multiplied by our own heat capacities. For 19 oxide and nitride films the median was 0.8 too, but that range was 0.5 to 1.6, and it predicted the changes between one laboratory's films no better than assuming none. In–Zn and In–Ga–Zn oxides read 0.45 to 0.75, and no oxide of Hf or Zr could be checked. Other temperatures are nearly unchecked, and the cold values can be much lower still, as Si₃N₄'s was at 100 K.", "at_300_k_w_per_m_k": 0.759, "along_x_y_and_z_at_300_k_w_per_m_k": [0.768, 0.762, 0.747], "by_temperature_w_per_m_k": {"100 K": 0.428, "150 K": 0.561, "200 K": 0.653, "250 K": 0.715, "300 K": 0.759, "400 K": 0.812, "500 K": 0.841, "600 K": 0.858}}, "dielectric_response": {"method": "Perturbation theory in r²SCAN+rVV10 by our DFT code, on a shifted 2×2×2 mesh, with the ions' part from the harmonic modes at Γ. One soft mode can dominate that part in a cell.", "known_error": "These weren't themselves checked against measurements. In 356 oxide cells both constants were a median 2% above those of a method in VASP, whose static constant erred by about 25% against measured oxides. That one was 1.6 to 1.8 times too high for five of nine films with much La or Zr, and only 0.4 to 0.6 of the four highest measured constants, those of Nb₂O₅, SrTa₂O₆, LaLuO₃ and a bismuth borate.", "electronic_dielectric_constant": 4.34, "static_dielectric_constant": 16.5, "mean_born_charges_e": {"In": 3.32, "O": -2.08, "Sn": 4.01, "Zn": 2.21}}, "run_times": ["r²SCAN+rVV10 relaxation, perturbation theory with a field and Allen–Feldman sums in our DFT code (96 atoms): 768 s on 16 vCPUs (AMD EPYC)."]}